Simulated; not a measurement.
{"series": "On CoCl₂(10-14) with one added CoCl₂ unit, one Co atom takes 2 of an anionic ligand in exchange for the surface's halide", "what_changes": "the ligand", "about": "These values are gathered from the members' own records, and the series may have further members that aren't given here. A pair of members is compared in the methods that have both. The methods disagree on it if two put it in opposite orders, each by more than any stated margin, and it's otherwise too close to tell if one is within that margin. Signs are counted likewise. A percentage is null where the mean size is within the margin. Agreement between methods doesn't show that they're right.", "quantities": [{"quantity": "the energy to take up the last ligand from its acid, in eV", "methods_and_checks": ["A model of a step in thermal atomic layer etching. Materials and reagents are varied systematically, so this pair needn't be a known or workable etch. Each value is the energy of its equation's right side less the left, so a large positive one is a very unfavourable step. What isn't in square brackets is a gas. Each gas is the one written molecule, though some would condense or form dimers, as those of Al and Ga do strongly. Plane-wave PAW DFT, with no zero-point terms. Learned potentials proposed the structures, r²SCAN+rVV10 converged them, and any other method is a single point on those. RPBE has no dispersion term, so can put a state that dispersion binds, as it does a large adsorbed molecule, far too high. This sort missed our check against the temperatures at which chlorosilanes and TiCl₄ begin to etch fluoride powders, which tests only an order. Over 17 cases, the energy of an atom's whole removal from one flat face in r²SCAN+rVV10 put 28 of 38 like pairs (74%) in the measured order, where the mark was 75% and chance gives 50%. Those cases rest on seven slabs, and no other ligand or sort of surface was tested. With two or more ligands on the atom, one search alone can miss a far lower form. "], "members": [{"member": "Br", "note": "[Co with 1 Br] + HBr → [Co with 2 Br] + HCl. It starts from a rebuilt surface, 0.15 eV below the prepared one in r²SCAN+rVV10, in which the Co atom has moved 2.9 Å and has 4 Cl as neighbours. With 2 Br, the Co atom has moved 3.5 Å from its place in the rebuilt surface. HSE06-D3(BJ) and rev-vdW-DF2 are less sure here.", "r²SCAN+rVV10": -0.12, "HSE06-D3(BJ)": -0.15, "rev-vdW-DF2": -0.13, "RPBE": -0.12}, {"member": "CH₃", "note": "[Co with 1 CH₃] + CH₄ → [Co with 2 CH₃] + HCl. It starts from a rebuilt surface, 0.15 eV below the prepared one in r²SCAN+rVV10, in which the Co atom has moved 2.9 Å and has 4 Cl as neighbours. In r²SCAN+rVV10 another spin of the surface lies within 0.3 eV, which the other methods didn't calculate and may prefer. With 1 CH₃, the Co atom has moved 2.9 Å from its place in the rebuilt surface. HSE06-D3(BJ), RPBE and rev-vdW-DF2 are less sure here.", "r²SCAN+rVV10": 1.85, "HSE06-D3(BJ)": 2.84, "rev-vdW-DF2": 0.86, "RPBE": 1.13}, {"member": "C₂H₅", "note": "[Co with 1 C₂H₅] + C₂H₆ → [Co with 2 C₂H₅] + HCl. It starts from a rebuilt surface, 0.15 eV below the prepared one in r²SCAN+rVV10, in which the Co atom has moved 2.9 Å and has 4 Cl as neighbours. In r²SCAN+rVV10 another spin of the surface lies within 0.3 eV, which the other methods didn't calculate and may prefer. With 1 C₂H₅, the Co atom has moved 2.7 Å from its place in the rebuilt surface. With 2 C₂H₅, the Co atom has moved 3.1 Å from its place in the rebuilt surface. HSE06-D3(BJ), RPBE and rev-vdW-DF2 are less sure here.", "r²SCAN+rVV10": 1.6, "HSE06-D3(BJ)": 1.71, "rev-vdW-DF2": 1.4, "RPBE": 1.73}, {"member": "H", "note": "[Co with 1 H] + H₂ → [Co with 2 H] + HCl. It starts from a rebuilt surface, 0.15 eV below the prepared one in r²SCAN+rVV10, in which the Co atom has moved 2.9 Å and has 4 Cl as neighbours. With 1 H, the Co atom has moved 3.8 Å from its place in the rebuilt surface. In r²SCAN+rVV10 another spin of the surface lies within 0.3 eV, which the other methods didn't calculate and may prefer. With 2 H, the Co atom has moved 3.2 Å from its place in the rebuilt surface. By DFT, the surface with 2 H on its Co atom and 2 Cl fewer is metastable by about 0.4 eV. HSE06-D3(BJ), RPBE and rev-vdW-DF2 are less sure here. Its own record lists a doubt.", "r²SCAN+rVV10": 1.19, "HSE06-D3(BJ)": 1.81, "RPBE": 0.37}, {"member": "HCOO", "note": "[Co with 1 HCOO] + HCOOH → [Co with 2 HCOO] + HCl. It starts from a rebuilt surface, 0.15 eV below the prepared one in r²SCAN+rVV10, in which the Co atom has moved 2.9 Å and has 4 Cl as neighbours. With 1 HCOO, the Co atom has moved 3.4 Å from its place in the rebuilt surface. With 2 HCOO, the Co atom has moved 3.2 Å from its place in the rebuilt surface. HSE06-D3(BJ), RPBE and rev-vdW-DF2 are less sure here.", "r²SCAN+rVV10": -0.19, "HSE06-D3(BJ)": -0.04, "rev-vdW-DF2": 0.04, "RPBE": 0.35}, {"member": "I", "note": "[Co with 1 I] + HI → [Co with 2 I] + HCl. It starts from a rebuilt surface, 0.15 eV below the prepared one in r²SCAN+rVV10, in which the Co atom has moved 2.9 Å and has 4 Cl as neighbours. HSE06-D3(BJ), RPBE and rev-vdW-DF2 are less sure here.", "r²SCAN+rVV10": -0.18, "HSE06-D3(BJ)": -0.24, "rev-vdW-DF2": -0.24, "RPBE": -0.2}, {"member": "Me₂amd", "note": "[Co with 1 Me₂amd] + H(Me₂amd) → [Co with 2 Me₂amd] + HCl. It starts from a rebuilt surface, 0.15 eV below the prepared one in r²SCAN+rVV10, in which the Co atom has moved 2.9 Å and has 4 Cl as neighbours. In r²SCAN+rVV10 another spin of the surface lies within 0.3 eV, which the other methods didn't calculate and may prefer. With 1 Me₂amd, the Co atom has moved 3.9 Å from its place in the rebuilt surface. The Co ion's spin changes, on which methods differ much. Me₂amd is N,N'-dimethylacetamidinate. HSE06-D3(BJ) and rev-vdW-DF2 are less sure here.", "r²SCAN+rVV10": -0.13, "HSE06-D3(BJ)": 0.33, "rev-vdW-DF2": -0.63, "RPBE": 0.53}, {"member": "NMe₂", "note": "[Co with 1 NMe₂] + HNMe₂ → [Co with 2 NMe₂] + HCl. It starts from a rebuilt surface, 0.15 eV below the prepared one in r²SCAN+rVV10, in which the Co atom has moved 2.9 Å and has 4 Cl as neighbours. With 1 NMe₂, the Co atom has moved 3.6 Å from its place in the rebuilt surface. With 2 NMe₂, the Co atom has moved 3.5 Å from its place in the rebuilt surface. NMe₂ is dimethylamide. HSE06-D3(BJ) and rev-vdW-DF2 are less sure here.", "r²SCAN+rVV10": 0.51, "HSE06-D3(BJ)": 0.6, "rev-vdW-DF2": 0.2, "RPBE": 0.71}, {"member": "OCH₃", "note": "[Co with 1 OCH₃] + CH₃OH → [Co with 2 OCH₃] + HCl. It starts from a rebuilt surface, 0.15 eV below the prepared one in r²SCAN+rVV10, in which the Co atom has moved 2.9 Å and has 4 Cl as neighbours. With 2 OCH₃, a form with a ligand on a neighbouring atom may lie lower. HSE06-D3(BJ), RPBE and rev-vdW-DF2 are less sure here.", "r²SCAN+rVV10": 0.39, "HSE06-D3(BJ)": 0.47, "rev-vdW-DF2": 0.39, "RPBE": 0.54}, {"member": "acac", "note": "[Co with 1 acac] + Hacac → [Co with 2 acac] + HCl. It starts from a rebuilt surface, 0.15 eV below the prepared one in r²SCAN+rVV10, in which the Co atom has moved 2.9 Å and has 4 Cl as neighbours. acac is acetylacetonate. HSE06-D3(BJ) and rev-vdW-DF2 are less sure here.", "r²SCAN+rVV10": 0.1, "HSE06-D3(BJ)": 0.12, "rev-vdW-DF2": 0.22, "RPBE": 0.93}, {"member": "hfac", "note": "[Co with 1 hfac] + Hhfac → [Co with 2 hfac] + HCl. It starts from a rebuilt surface, 0.15 eV below the prepared one in r²SCAN+rVV10, in which the Co atom has moved 2.9 Å and has 4 Cl as neighbours. With 2 hfac, the Co atom has moved 4.0 Å from its place in the rebuilt surface. hfac is hexafluoroacetylacetonate. HSE06-D3(BJ) and rev-vdW-DF2 are less sure here.", "r²SCAN+rVV10": -0.06, "HSE06-D3(BJ)": 0.11, "rev-vdW-DF2": 0.18, "RPBE": 1.01, "ωB97M-V": -0.19}]}, {"quantity": "the energy for the atom to leave with its ligands, in eV", "methods_and_checks": ["A model of a step in thermal atomic layer etching. Materials and reagents are varied systematically, so this pair needn't be a known or workable etch. Each value is the energy of its equation's right side less the left, so a large positive one is a very unfavourable step. What isn't in square brackets is a gas. Each gas is the one written molecule, though some would condense or form dimers, as those of Al and Ga do strongly. Plane-wave PAW DFT, with no zero-point terms. Learned potentials proposed the structures, r²SCAN+rVV10 converged them, and any other method is a single point on those. RPBE has no dispersion term, so can put a state that dispersion binds, as it does a large adsorbed molecule, far too high. This sort missed our check against the temperatures at which chlorosilanes and TiCl₄ begin to etch fluoride powders, which tests only an order. Over 17 cases, the energy of an atom's whole removal from one flat face in r²SCAN+rVV10 put 28 of 38 like pairs (74%) in the measured order, where the mark was 75% and chance gives 50%. Those cases rest on seven slabs, and no other ligand or sort of surface was tested. With two or more ligands on the atom, one search alone can miss a far lower form. "], "members": [{"member": "Br", "note": "[Co with 2 Br] → [vacancy] + CoBr₂. It starts from a rebuilt surface, 0.15 eV below the prepared one in r²SCAN+rVV10, in which the Co atom has moved 2.9 Å and has 4 Cl as neighbours. With 2 Br, the Co atom has moved 3.5 Å from its place in the rebuilt surface. HSE06-D3(BJ) and rev-vdW-DF2 are less sure here.", "r²SCAN+rVV10": 1.58, "HSE06-D3(BJ)": 1.46, "rev-vdW-DF2": 1.49, "RPBE": 0.35}, {"member": "CH₃", "note": "[Co with 2 CH₃] → [vacancy] + Co(CH₃)₂. It starts from a rebuilt surface, 0.15 eV below the prepared one in r²SCAN+rVV10, in which the Co atom has moved 2.9 Å and has 4 Cl as neighbours. In r²SCAN+rVV10 another spin of the surface lies within 0.3 eV, which the other methods didn't calculate and may prefer. HSE06-D3(BJ), RPBE and rev-vdW-DF2 are less sure here.", "r²SCAN+rVV10": 1.76, "HSE06-D3(BJ)": 0.74, "rev-vdW-DF2": 2.5, "RPBE": 1.34}, {"member": "C₂H₅", "note": "[Co with 2 C₂H₅] → [vacancy] + Co(C₂H₅)₂. It starts from a rebuilt surface, 0.15 eV below the prepared one in r²SCAN+rVV10, in which the Co atom has moved 2.9 Å and has 4 Cl as neighbours. With 2 C₂H₅, the Co atom has moved 3.1 Å from its place in the rebuilt surface. In r²SCAN+rVV10 another spin of Co(C₂H₅)₂ lies within 0.3 eV, which the other methods didn't calculate and may prefer. HSE06-D3(BJ), RPBE and rev-vdW-DF2 are less sure here.", "r²SCAN+rVV10": 1.97, "HSE06-D3(BJ)": 1.53, "rev-vdW-DF2": 2.13, "RPBE": 0.81}, {"member": "H", "note": "[Co with 2 H] → [vacancy] + CoH₂. It starts from a rebuilt surface, 0.15 eV below the prepared one in r²SCAN+rVV10, in which the Co atom has moved 2.9 Å and has 4 Cl as neighbours. In r²SCAN+rVV10 another spin of the surface lies within 0.3 eV, which the other methods didn't calculate and may prefer. With 2 H, the Co atom has moved 3.2 Å from its place in the rebuilt surface. By DFT, the surface with 2 H on its Co atom and 2 Cl fewer is metastable by about 0.4 eV. HSE06-D3(BJ), RPBE and rev-vdW-DF2 are less sure here. Its own record lists a doubt.", "r²SCAN+rVV10": 2.42, "HSE06-D3(BJ)": 1.34, "RPBE": 2.18}, {"member": "HCOO", "note": "[Co with 2 HCOO] → [vacancy] + Co(HCOO)₂. It starts from a rebuilt surface, 0.15 eV below the prepared one in r²SCAN+rVV10, in which the Co atom has moved 2.9 Å and has 4 Cl as neighbours. With 2 HCOO, the Co atom has moved 3.2 Å from its place in the rebuilt surface. HSE06-D3(BJ), RPBE and rev-vdW-DF2 are less sure here.", "r²SCAN+rVV10": 2.16, "HSE06-D3(BJ)": 1.96, "rev-vdW-DF2": 1.89, "RPBE": 0.6, "ωB97M-V": 2.1}, {"member": "I", "note": "[Co with 2 I] → [vacancy] + CoI₂. It starts from a rebuilt surface, 0.15 eV below the prepared one in r²SCAN+rVV10, in which the Co atom has moved 2.9 Å and has 4 Cl as neighbours. HSE06-D3(BJ), RPBE and rev-vdW-DF2 are less sure here.", "r²SCAN+rVV10": 1.56, "HSE06-D3(BJ)": 1.52, "rev-vdW-DF2": 1.58, "RPBE": 0.31}, {"member": "Me₂amd", "note": "[Co with 2 Me₂amd] → [vacancy] + Co(Me₂amd)₂. It starts from a rebuilt surface, 0.15 eV below the prepared one in r²SCAN+rVV10, in which the Co atom has moved 2.9 Å and has 4 Cl as neighbours. In r²SCAN+rVV10 another spin of the surface lies within 0.3 eV, which the other methods didn't calculate and may prefer. In r²SCAN+rVV10 another spin of Co(Me₂amd)₂ lies within 0.3 eV, which the other methods didn't calculate and may prefer. HSE06-D3(BJ) and rev-vdW-DF2 are less sure here.", "r²SCAN+rVV10": 2.66, "HSE06-D3(BJ)": 2.35, "rev-vdW-DF2": 2.55, "RPBE": 0.23}, {"member": "NMe₂", "note": "[Co with 2 NMe₂] → [vacancy] + Co(NMe₂)₂. It starts from a rebuilt surface, 0.15 eV below the prepared one in r²SCAN+rVV10, in which the Co atom has moved 2.9 Å and has 4 Cl as neighbours. With 2 NMe₂, the Co atom has moved 3.5 Å from its place in the rebuilt surface. HSE06-D3(BJ) and rev-vdW-DF2 are less sure here.", "r²SCAN+rVV10": 2.75, "HSE06-D3(BJ)": 2.7, "rev-vdW-DF2": 2.68, "RPBE": 0.96}, {"member": "OCH₃", "note": "[Co with 2 OCH₃] → [vacancy] + Co(OCH₃)₂. It starts from a rebuilt surface, 0.15 eV below the prepared one in r²SCAN+rVV10, in which the Co atom has moved 2.9 Å and has 4 Cl as neighbours. With 2 OCH₃, a form with a ligand on a neighbouring atom may lie lower. HSE06-D3(BJ), RPBE and rev-vdW-DF2 are less sure here.", "r²SCAN+rVV10": 2.3, "HSE06-D3(BJ)": 2.2, "rev-vdW-DF2": 1.87, "RPBE": 0.6}, {"member": "acac", "note": "[Co with 2 acac] → [vacancy] + Co(acac)₂. It starts from a rebuilt surface, 0.15 eV below the prepared one in r²SCAN+rVV10, in which the Co atom has moved 2.9 Å and has 4 Cl as neighbours. In r²SCAN+rVV10 another spin of Co(acac)₂ lies within 0.3 eV, which the other methods didn't calculate and may prefer. HSE06-D3(BJ) and rev-vdW-DF2 are less sure here.", "r²SCAN+rVV10": 1.52, "HSE06-D3(BJ)": 1.46, "rev-vdW-DF2": 1.24, "RPBE": -0.6}, {"member": "hfac", "note": "[Co with 2 hfac] → [vacancy] + Co(hfac)₂. It starts from a rebuilt surface, 0.15 eV below the prepared one in r²SCAN+rVV10, in which the Co atom has moved 2.9 Å and has 4 Cl as neighbours. With 2 hfac, the Co atom has moved 4.0 Å from its place in the rebuilt surface. In r²SCAN+rVV10 another spin of Co(hfac)₂ lies within 0.3 eV, which the other methods didn't calculate and may prefer. HSE06-D3(BJ) and rev-vdW-DF2 are less sure here.", "r²SCAN+rVV10": 1.34, "HSE06-D3(BJ)": 1.08, "rev-vdW-DF2": 0.93, "RPBE": -1.15, "ωB97M-V": 1.52}]}, {"quantity": "the energy of the whole removal from this site, in eV", "methods_and_checks": ["A model of a step in thermal atomic layer etching. Materials and reagents are varied systematically, so this pair needn't be a known or workable etch. Each value is the energy of its equation's right side less the left, so a large positive one is a very unfavourable step. What isn't in square brackets is a gas. Each gas is the one written molecule, though some would condense or form dimers, as those of Al and Ga do strongly. Plane-wave PAW DFT, with no zero-point terms. Learned potentials proposed the structures, r²SCAN+rVV10 converged them, and any other method is a single point on those. RPBE has no dispersion term, so can put a state that dispersion binds, as it does a large adsorbed molecule, far too high. This sort missed our check against the temperatures at which chlorosilanes and TiCl₄ begin to etch fluoride powders, which tests only an order. Over 17 cases, the energy of an atom's whole removal from one flat face in r²SCAN+rVV10 put 28 of 38 like pairs (74%) in the measured order, where the mark was 75% and chance gives 50%. Those cases rest on seven slabs, and no other ligand or sort of surface was tested. With two or more ligands on the atom, one search alone can miss a far lower form. "], "members": [{"member": "Br", "note": "[surface] + 2 HBr → [vacancy] + CoBr₂ + 2 HCl. It starts from a rebuilt surface, 0.15 eV below the prepared one in r²SCAN+rVV10, in which the Co atom has moved 2.9 Å and has 4 Cl as neighbours. HSE06-D3(BJ) and rev-vdW-DF2 are less sure here.", "r²SCAN+rVV10": 1.29, "HSE06-D3(BJ)": 1.08, "rev-vdW-DF2": 1.17, "RPBE": 0.08, "ωB97M-V": 1.07}, {"member": "CH₃", "note": "[surface] + 2 CH₄ → [vacancy] + Co(CH₃)₂ + 2 HCl. It starts from a rebuilt surface, 0.15 eV below the prepared one in r²SCAN+rVV10, in which the Co atom has moved 2.9 Å and has 4 Cl as neighbours. HSE06-D3(BJ), RPBE and rev-vdW-DF2 are less sure here.", "r²SCAN+rVV10": 5.57, "HSE06-D3(BJ)": 5.38, "rev-vdW-DF2": 5.29, "RPBE": 4.2, "ωB97M-V": 5.33}, {"member": "C₂H₅", "note": "[surface] + 2 C₂H₆ → [vacancy] + Co(C₂H₅)₂ + 2 HCl. It starts from a rebuilt surface, 0.15 eV below the prepared one in r²SCAN+rVV10, in which the Co atom has moved 2.9 Å and has 4 Cl as neighbours. In r²SCAN+rVV10 another spin of Co(C₂H₅)₂ lies within 0.3 eV, which the other methods didn't calculate and may prefer. The Co ion's spin changes, on which methods differ much. HSE06-D3(BJ), RPBE and rev-vdW-DF2 are less sure here.", "r²SCAN+rVV10": 5.35, "HSE06-D3(BJ)": 5.62, "rev-vdW-DF2": 4.66, "RPBE": 3.96, "ωB97M-V": 5.63}, {"member": "H", "note": "[surface] + 2 H₂ → [vacancy] + CoH₂ + 2 HCl. It starts from a rebuilt surface, 0.15 eV below the prepared one in r²SCAN+rVV10, in which the Co atom has moved 2.9 Å and has 4 Cl as neighbours. HSE06-D3(BJ), RPBE and rev-vdW-DF2 are less sure here. Its own record lists a doubt.", "r²SCAN+rVV10": 4.93, "HSE06-D3(BJ)": 4.52, "rev-vdW-DF2": 4.7, "RPBE": 3.43, "ωB97M-V": 4.5}, {"member": "HCOO", "note": "[surface] + 2 HCOOH → [vacancy] + Co(HCOO)₂ + 2 HCl. It starts from a rebuilt surface, 0.15 eV below the prepared one in r²SCAN+rVV10, in which the Co atom has moved 2.9 Å and has 4 Cl as neighbours. HSE06-D3(BJ), RPBE and rev-vdW-DF2 are less sure here.", "r²SCAN+rVV10": 1.93, "HSE06-D3(BJ)": 1.79, "rev-vdW-DF2": 1.99, "RPBE": 1.09, "ωB97M-V": 1.62}, {"member": "I", "note": "[surface] + 2 HI → [vacancy] + CoI₂ + 2 HCl. It starts from a rebuilt surface, 0.15 eV below the prepared one in r²SCAN+rVV10, in which the Co atom has moved 2.9 Å and has 4 Cl as neighbours. HSE06-D3(BJ), RPBE and rev-vdW-DF2 are less sure here.", "r²SCAN+rVV10": 1.17, "HSE06-D3(BJ)": 0.96, "rev-vdW-DF2": 1.03, "RPBE": -0.07, "ωB97M-V": 1.01}, {"member": "Me₂amd", "note": "[surface] + 2 H(Me₂amd) → [vacancy] + Co(Me₂amd)₂ + 2 HCl. It starts from a rebuilt surface, 0.15 eV below the prepared one in r²SCAN+rVV10, in which the Co atom has moved 2.9 Å and has 4 Cl as neighbours. In r²SCAN+rVV10 another spin of Co(Me₂amd)₂ lies within 0.3 eV, which the other methods didn't calculate and may prefer. The Co ion's spin changes, on which methods differ much. HSE06-D3(BJ) and rev-vdW-DF2 are less sure here.", "r²SCAN+rVV10": 2.18, "HSE06-D3(BJ)": 2.33, "rev-vdW-DF2": 1.52, "RPBE": 1.05, "ωB97M-V": 2.3}, {"member": "NMe₂", "note": "[surface] + 2 HNMe₂ → [vacancy] + Co(NMe₂)₂ + 2 HCl. It starts from a rebuilt surface, 0.15 eV below the prepared one in r²SCAN+rVV10, in which the Co atom has moved 2.9 Å and has 4 Cl as neighbours. HSE06-D3(BJ) and rev-vdW-DF2 are less sure here.", "r²SCAN+rVV10": 3.59, "HSE06-D3(BJ)": 3.75, "rev-vdW-DF2": 3.1, "RPBE": 2.29, "ωB97M-V": 3.76}, {"member": "OCH₃", "note": "[surface] + 2 CH₃OH → [vacancy] + Co(OCH₃)₂ + 2 HCl. It starts from a rebuilt surface, 0.15 eV below the prepared one in r²SCAN+rVV10, in which the Co atom has moved 2.9 Å and has 4 Cl as neighbours. HSE06-D3(BJ), RPBE and rev-vdW-DF2 are less sure here.", "r²SCAN+rVV10": 3.0, "HSE06-D3(BJ)": 3.05, "rev-vdW-DF2": 2.65, "RPBE": 1.76, "ωB97M-V": 2.98}, {"member": "acac", "note": "[surface] + 2 Hacac → [vacancy] + Co(acac)₂ + 2 HCl. It starts from a rebuilt surface, 0.15 eV below the prepared one in r²SCAN+rVV10, in which the Co atom has moved 2.9 Å and has 4 Cl as neighbours. In r²SCAN+rVV10 another spin of Co(acac)₂ lies within 0.3 eV, which the other methods didn't calculate and may prefer. HSE06-D3(BJ) and rev-vdW-DF2 are less sure here.", "r²SCAN+rVV10": 0.98, "HSE06-D3(BJ)": 0.93, "rev-vdW-DF2": 1.09, "RPBE": 0.3, "ωB97M-V": 0.79}, {"member": "hfac", "note": "[surface] + 2 Hhfac → [vacancy] + Co(hfac)₂ + 2 HCl. It starts from a rebuilt surface, 0.15 eV below the prepared one in r²SCAN+rVV10, in which the Co atom has moved 2.9 Å and has 4 Cl as neighbours. In r²SCAN+rVV10 another spin of Co(hfac)₂ lies within 0.3 eV, which the other methods didn't calculate and may prefer. HSE06-D3(BJ) and rev-vdW-DF2 are less sure here.", "r²SCAN+rVV10": 0.71, "HSE06-D3(BJ)": 0.69, "rev-vdW-DF2": 0.83, "RPBE": 0.07, "ωB97M-V": 0.6}], "agreement": {"margin": 0.03, "all methods but RPBE": {"on_each_member's_sign": {"agree": 11, "disagree": 0}, "on_each_pair's_order": {"agree": 51, "disagree": 4}}, "all methods": {"on_each_member's_sign": {"agree": 10, "disagree": 1}, "on_each_pair's_order": {"agree": 48, "disagree": 6, "too_close_to_tell": 1}}, "HSE06-D3(BJ) against r²SCAN+rVV10": {"on_each_member's_sign": {"agree": 11, "disagree": 0}, "on_each_pair's_order": {"agree": 53, "disagree": 1, "too_close_to_tell": 1}, "mean_difference": -0.0545, "mean_absolute_difference_as_percent_of_the_mean_size": 6.1, "mean_absolute_difference_in_changes_between_members_as_percent_of_their_mean_size": 11.2}, "rev-vdW-DF2 against r²SCAN+rVV10": {"on_each_member's_sign": {"agree": 11, "disagree": 0}, "on_each_pair's_order": {"agree": 52, "disagree": 3}, "mean_difference": -0.243, "mean_absolute_difference_as_percent_of_the_mean_size": 10.6, "mean_absolute_difference_in_changes_between_members_as_percent_of_their_mean_size": 16.0}, "ωB97M-V against r²SCAN+rVV10": {"on_each_member's_sign": {"agree": 11, "disagree": 0}, "on_each_pair's_order": {"agree": 54, "disagree": 1}, "mean_difference": -0.101, "mean_absolute_difference_as_percent_of_the_mean_size": 7.3, "mean_absolute_difference_in_changes_between_members_as_percent_of_their_mean_size": 12.0}, "RPBE against r²SCAN+rVV10": {"on_each_member's_sign": {"agree": 10, "disagree": 1}, "on_each_pair's_order": {"agree": 50, "disagree": 4, "too_close_to_tell": 1}, "mean_difference": -1.14, "mean_absolute_difference_as_percent_of_the_mean_size": 40.8, "mean_absolute_difference_in_changes_between_members_as_percent_of_their_mean_size": 15.5}}}, {"quantity": "the energy of the whole removal from the bulk crystal, in eV", "methods_and_checks": ["A model of a step in thermal atomic layer etching. Materials and reagents are varied systematically, so this pair needn't be a known or workable etch. Each value is the energy of its equation's right side less the left, so a large positive one is a very unfavourable step. What isn't in square brackets is a gas. Each gas is the one written molecule, though some would condense or form dimers, as those of Al and Ga do strongly. Plane-wave PAW DFT, with no zero-point terms. Learned potentials proposed the structures, r²SCAN+rVV10 converged them, and any other method is a single point on those. RPBE has no dispersion term, so can put a state that dispersion binds, as it does a large adsorbed molecule, far too high. This sort missed our check against the temperatures at which chlorosilanes and TiCl₄ begin to etch fluoride powders, which tests only an order. Over 17 cases, the energy of an atom's whole removal from one flat face in r²SCAN+rVV10 put 28 of 38 like pairs (74%) in the measured order, where the mark was 75% and chance gives 50%. Those cases rest on seven slabs, and no other ligand or sort of surface was tested. With two or more ligands on the atom, one search alone can miss a far lower form. "], "members": [{"member": "Br", "note": "[Co's share of the crystal] + 2 HBr → CoBr₂ + 2 HCl.", "r²SCAN+rVV10": 2.03, "HSE06-D3(BJ)": 2.06, "rev-vdW-DF2": 1.62, "RPBE": 0.48, "ωB97M-V": 2.12}, {"member": "CH₃", "note": "[Co's share of the crystal] + 2 CH₄ → Co(CH₃)₂ + 2 HCl.", "r²SCAN+rVV10": 6.31, "HSE06-D3(BJ)": 6.35, "rev-vdW-DF2": 5.74, "RPBE": 4.6, "ωB97M-V": 6.37}, {"member": "C₂H₅", "note": "[Co's share of the crystal] + 2 C₂H₆ → Co(C₂H₅)₂ + 2 HCl. In r²SCAN+rVV10 another spin of Co(C₂H₅)₂ lies within 0.3 eV, which the other methods didn't calculate and may prefer. The Co ion's spin changes, on which methods differ much.", "r²SCAN+rVV10": 6.1, "HSE06-D3(BJ)": 6.59, "rev-vdW-DF2": 5.11, "RPBE": 4.36, "ωB97M-V": 6.68}, {"member": "H", "note": "[Co's share of the crystal] + 2 H₂ → CoH₂ + 2 HCl. Its own record lists a doubt.", "r²SCAN+rVV10": 5.67, "HSE06-D3(BJ)": 5.49, "rev-vdW-DF2": 5.15, "RPBE": 3.83, "ωB97M-V": 5.55}, {"member": "HCOO", "note": "[Co's share of the crystal] + 2 HCOOH → Co(HCOO)₂ + 2 HCl. RPBE is less sure here.", "r²SCAN+rVV10": 2.67, "HSE06-D3(BJ)": 2.76, "rev-vdW-DF2": 2.44, "RPBE": 1.49, "ωB97M-V": 2.67}, {"member": "I", "note": "[Co's share of the crystal] + 2 HI → CoI₂ + 2 HCl.", "r²SCAN+rVV10": 1.91, "HSE06-D3(BJ)": 1.93, "rev-vdW-DF2": 1.48, "RPBE": 0.33, "ωB97M-V": 2.06}, {"member": "Me₂amd", "note": "[Co's share of the crystal] + 2 H(Me₂amd) → Co(Me₂amd)₂ + 2 HCl. In r²SCAN+rVV10 another spin of Co(Me₂amd)₂ lies within 0.3 eV, which the other methods didn't calculate and may prefer. The Co ion's spin changes, on which methods differ much.", "r²SCAN+rVV10": 2.92, "HSE06-D3(BJ)": 3.3, "rev-vdW-DF2": 1.96, "RPBE": 1.45, "ωB97M-V": 3.34}, {"member": "NMe₂", "note": "[Co's share of the crystal] + 2 HNMe₂ → Co(NMe₂)₂ + 2 HCl.", "r²SCAN+rVV10": 4.33, "HSE06-D3(BJ)": 4.72, "rev-vdW-DF2": 3.54, "RPBE": 2.69, "ωB97M-V": 4.8}, {"member": "OCH₃", "note": "[Co's share of the crystal] + 2 CH₃OH → Co(OCH₃)₂ + 2 HCl.", "r²SCAN+rVV10": 3.74, "HSE06-D3(BJ)": 4.02, "rev-vdW-DF2": 3.1, "RPBE": 2.16, "ωB97M-V": 4.03}, {"member": "acac", "note": "[Co's share of the crystal] + 2 Hacac → Co(acac)₂ + 2 HCl. In r²SCAN+rVV10 another spin of Co(acac)₂ lies within 0.3 eV, which the other methods didn't calculate and may prefer.", "r²SCAN+rVV10": 1.73, "HSE06-D3(BJ)": 1.9, "rev-vdW-DF2": 1.54, "RPBE": 0.7, "ωB97M-V": 1.83}, {"member": "hfac", "note": "[Co's share of the crystal] + 2 Hhfac → Co(hfac)₂ + 2 HCl. In r²SCAN+rVV10 another spin of Co(hfac)₂ lies within 0.3 eV, which the other methods didn't calculate and may prefer.", "r²SCAN+rVV10": 1.45, "HSE06-D3(BJ)": 1.66, "rev-vdW-DF2": 1.28, "RPBE": 0.47, "ωB97M-V": 1.64}], "agreement": {"margin": 0.03, "all methods but RPBE": {"on_each_member's_sign": {"agree": 11, "disagree": 0}, "on_each_pair's_order": {"agree": 51, "disagree": 4}}, "all methods": {"on_each_member's_sign": {"agree": 11, "disagree": 0}, "on_each_pair's_order": {"agree": 48, "disagree": 6, "too_close_to_tell": 1}}, "HSE06-D3(BJ) against r²SCAN+rVV10": {"on_each_member's_sign": {"agree": 11, "disagree": 0}, "on_each_pair's_order": {"agree": 53, "disagree": 1, "too_close_to_tell": 1}, "mean_difference": 0.175, "mean_absolute_difference_as_percent_of_the_mean_size": 5.9, "mean_absolute_difference_in_changes_between_members_as_percent_of_their_mean_size": 11.0}, "rev-vdW-DF2 against r²SCAN+rVV10": {"on_each_member's_sign": {"agree": 11, "disagree": 0}, "on_each_pair's_order": {"agree": 52, "disagree": 3}, "mean_difference": -0.536, "mean_absolute_difference_as_percent_of_the_mean_size": 15.2, "mean_absolute_difference_in_changes_between_members_as_percent_of_their_mean_size": 16.1}, "ωB97M-V against r²SCAN+rVV10": {"on_each_member's_sign": {"agree": 11, "disagree": 0}, "on_each_pair's_order": {"agree": 54, "disagree": 1}, "mean_difference": 0.203, "mean_absolute_difference_as_percent_of_the_mean_size": 6.4, "mean_absolute_difference_in_changes_between_members_as_percent_of_their_mean_size": 11.8}, "RPBE against r²SCAN+rVV10": {"on_each_member's_sign": {"agree": 11, "disagree": 0}, "on_each_pair's_order": {"agree": 50, "disagree": 4, "too_close_to_tell": 1}, "mean_difference": -1.48, "mean_absolute_difference_as_percent_of_the_mean_size": 41.9, "mean_absolute_difference_in_changes_between_members_as_percent_of_their_mean_size": 15.5}}}]}